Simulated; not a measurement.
{"formula": "KLiFe2Br8", "space_group": "P-3", "property": "orbital make-up of the electronic states", "method": {"name": "r²SCAN+U+rVV10 (U = 2.5 eV on Fe), with Löwdin's projections of the states", "program": "our DFT code", "known_error": "In our tests on eleven compounds of Cr to Ni, VASP's U, which acts on other orbitals than our DFT code's, gave the d states 1 to 9 points more of the valence edge, in one made the lowest empty state another band's, and moved the d states' centre up by up to 0.4 eV and the anion's p down by up to 0.6 in the five where those were compared, while another choice of orbitals often changes a share by 10 to 60% of itself."}, "notes": ["Our DFT code projects the states on free atoms' orbitals, made orthogonal by Löwdin's method, and our own script averages over energy, so counts and shares are approximate.", "A shell's centre is the mean energy of the middle 80% of its filled states, over all its element's atoms, and its marks are the means around their 10% and 90% points. Its count includes its share of the bonds, so a formally empty shell has one too.", "Energies are from the valence-band top, and states are counted down to −12 eV, or −17 for K 3p and Br 4p. A shell may have gaps between its marks, so its centre is a mean and needn't be a level. Weight in a distant band can pull a mark far out, and the centre too.", "The U lowers the filled states of the shell that it acts on and raises the empty ones, so these figures depend on its size.", "The shares of the highest filled and the lowest empty state are means over any states that are degenerate with them. Those within 0.3 eV can differ, since a flatter band nearby can outweigh that state.", "The rest of the states lies in shells that aren't named, such as most elements' outer s, or in no orbital, as between the atoms. Most metals' empty p shells aren't projected on, so their neighbours' counts and shares take in part of that weight.", "These states are calculated without spin–orbit coupling, which would split Br 4p.", "The remaining notes are on the crystal's structure and ground state.", "In our tests on five chlorides and bromides, the gap in r²SCAN with a U was up to 1.5 eV too narrow.", "r²SCAN+U+rVV10 can choose the wrong magnetic order, or give one to a crystal that really has none."], "values": {"filled_shells": {"K 3p": {"electrons_per_atom": 6.0, "centre_eV": -12.4, "lower_mark_eV": -12.4, "upper_mark_eV": -12.4}, "Fe 3d": {"electrons_per_atom": 5.9, "centre_eV": -5.37, "lower_mark_eV": -6.0, "upper_mark_eV": -1.4}, "Br 4p": {"electrons_per_atom": 5.5, "centre_eV": -1.4, "lower_mark_eV": -3.1, "upper_mark_eV": -0.3}}, "shares_within_0.3_eV_of_the_valence_band_top_percent": {"Br 4p": 95, "Fe 3d": 5, "the rest": 1}, "shares_within_0.3_eV_of_the_conduction_band_bottom_percent": {"Fe 3d": 77, "Br 4p": 20, "the rest": 3}, "shares_of_the_highest_filled_state_percent": {"Br 4p": 95, "Fe 3d": 4, "the rest": 1}, "shares_of_the_lowest_empty_state_percent": {"Fe 3d": 75, "Br 4p": 22, "the rest": 4}}, "structure": {"cell": {"a": 6.629, "c": 9.371}, "sites": [["K", "1a", 0, 0, 0], ["Li", "1b", 0, 0, 0.5], ["Fe", "2d", "1/3", "2/3", 0.2534], ["Br", "2d", "1/3", "2/3", 0.0031], ["Br", "6g", -0.0045, 0.324, 0.326]], "relaxed_in": "r²SCAN+U+rVV10 (U = 2.5 eV on Fe)", "starting_structure": "a calculated one from the Alexandria database"}, "ground_state": {"method": "r²SCAN+U+rVV10", "program": "our DFT code", "energy_above_hull_meV_per_atom": 21, "magnetic_order": "antiferromagnetic"}, "notes_on_the_results": {"notes": ["The highest energy at which K 3p holds most of the states is −12.38 eV, and the next band begins 6.30 eV above that."]}, "run_times": {"this_property": ["Our DFT code, r²SCAN+U+rVV10 single point with density of states (24 atoms, 36 k-points, 270-point k-mesh for the density of states, spin-polarised): 5.0 min on 16 vCPUs (Intel Xeon)."]}}